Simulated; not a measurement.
{"formula": "CrNiRh2", "space_group": "P4/mmm", "property": "plasma frequency and Fermi velocity", "method": {"name": "r²SCAN", "program": "The DFT code and BoltzTraP2 26.3.1", "known_error": "In our tests on 28 metals, its plasma frequencies missed the measured ones by 13% in the median and were mostly too high, most of all in the magnets Fe and FeSn, at 1.7 and 2.6 times the measured."}, "notes": ["BoltzTraP2 interpolated the bands from 855 irreducible k-points. The sums over the Fermi surface are at 300 K, without spin–orbit coupling. The plasma frequency is Drude's, unscreened. All electrons are taken to have one mean free path λ, which isn't calculated. Correlations that make electrons heavier are left out.", "These are the figures of the magnetic order that is given, and can change much with that order.", "The remaining notes are on the crystal's structure and ground state.", "r²SCAN puts the magnetic metals Cr, Fe and Co too low in energy beside many of their compounds, so one that has been made can seem unstable, most of all where that element is among its competing phases.", "r²SCAN can give a metal moments that are too large, or that the real one lacks, and can choose the wrong order."], "values": {"plasma_frequency_eV": 6.07, "rms_fermi_velocity_1e5_m_per_s": 4.36, "resistivity_times_mean_free_path_1e-16_ohm_m2": 6.27, "lowest_plasma_frequency_eV": 5.74, "highest_plasma_frequency_eV": 6.23, "resistivity_times_mean_free_path_along_best_axis_1e-16_ohm_m2": 5.94, "resistivity_times_mean_free_path_along_worst_axis_1e-16_ohm_m2": 7.05, "spin_polarisation_of_current_percent": 46}, "structure": {"cell": {"a": 3.768, "c": 3.622}, "sites": [["Cr", "1a", 0, 0, 0], ["Ni", "1c", 0.5, 0.5, 0], ["Rh", "2e", 0, 0.5, 0.5]], "relaxed_in": "r²SCAN", "starting_structure": "a calculated one, made by putting other elements into a structure from the Materials Project or the Crystallography Open Database and relaxing it with the learned potential PET-OMat"}, "ground_state": {"method": "r²SCAN", "program": "dft", "energy_above_hull_meV_per_atom": 28, "magnetic_order": "ferrimagnetic"}, "notes_on_the_results": {"notes": ["The plasma frequency is 6.23 eV in the ab plane and 5.74 along c, with a root mean square of 6.07.", "The resistivity times λ is 5.94 × 10⁻¹⁶ Ω m² in the ab plane and 7.05 along c, with a harmonic mean of 6.27.", "The mean plasma frequency is 5.18 eV for the majority spin and 3.17 eV for the minority spin, which add in squares. In these sums the two spins have 0.74 and 0.22 states per eV and atom, with root-mean-square velocities of 4.23 and 4.76 × 10⁵ m/s. With one relaxation time, the current's spin polarisation is 46%, in favour of the majority spin."]}, "run_times": {"this_property": ["r²SCAN single point with band energies (4 atoms, 4,050 k-points, bands at 140 k-points, spin-polarised): 24 s on 4 vCPUs (AMD EPYC).", "r²SCAN single point with band energies, 4 runs (4 atoms, 4,050 k-points, spin-polarised): from 11 s (bands at 320 k-points) to 15 s (bands at 855 k-points) on 16 vCPUs (AMD EPYC), summing to 54 s.", "BoltzTraP2, band interpolation and Boltzmann transport, 3 runs (4 atoms): from 13 s (14 bands, 140 irreducible k-points) to 21 s (15 bands, 855 irreducible k-points) on 4 vCPUs (AMD EPYC), summing to 50 s.", "Together these used 19 vCPU-minutes."]}}